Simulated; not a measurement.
{"formula": "MnNi3", "space_group": "Pm-3m", "property": "dilute substitutional solute", "of": {"solute": "Al"}, "method": {"name": "r²SCAN supercell, relaxed in a fixed cell and corrected for its strain", "program": "dft", "known_error": "In pure non-magnetic metals, plain r²SCAN missed 22 measured heats of solution by 0.13 eV on average and up to 0.5, 32 changes of volume by 0.6 Å³ and up to 3.8, with transition metals' the worst, and 18 bindings with a vacancy by 0.07 eV and up to 0.2, and all three heats at saturation were 0.3 to 0.7 eV too high; no compound was checked; no magnet was checked in this functional."}, "notes": ["One atom of Al took the place of one of Mn or Ni in a ferromagnetic supercell of 64 atoms that repeats every 10.0 Å, and the atoms were relaxed in the fixed cell. Each of two unlike sites was calculated.", "The remaining notes are on the crystal's structure and ground state.", "r²SCAN can give a metal moments that are too large, or that the real one lacks, and can choose the wrong order."], "values": {"replaces": "Mn", "heat_of_solution_from_its_element_eV": -1.63, "chemical_potential_of_the_replaced_atom_for_that_heat_from_its_element_eV": -0.81, "heat_of_solution_at_saturation_eV": 0.06, "change_of_volume_Å3_per_solute_atom": -1.2}, "structure": {"cell": {"a": 3.549}, "sites": [["Mn", "1a", 0, 0, 0], ["Ni", "3c", 0, 0.5, 0.5]], "relaxed_in": "r²SCAN", "starting_structure": "a measured one from the Crystallography Open Database"}, "ground_state": {"method": "r²SCAN", "program": "dft", "energy_above_hull_meV_per_atom": 0, "magnetic_order": "ferromagnetic"}, "notes_on_the_results": {"notes": ["Its heat of solution on Mn is −1.63 eV, counted from fcc Al (space group Fm-3m), so dissolving it gives off heat. That is for the growth of the host that favours the solute most, with a chemical potential, counted from the element at 0 K, of −0.81 eV for Mn, in equilibrium with elemental Ni. The heat would be −1.05 eV on Ni, in the growth that favours each. So those differences needn't be site preferences. The Al prefers the site of Mn to that of Ni by 0.69 eV where the host is grown poorest in Mn, and the site of Mn to that of Ni by 0.24 eV where it is poorest in Ni. At saturation the heat on Mn is 0.06 eV, with chemical potentials, counted from the elements at 0 K, of −1.36 eV for Al and −0.47 eV for Mn, in equilibrium with solid Ni₃Al from the Materials Project. The higher the heat at saturation, the less dissolves.", "With the Al on Mn, relaxing moves the nearest atoms: 12 Ni by 0.01 Å inwards. The Al stays on the site, and as nearest neighbours has 12 Ni at 2.50 Å. By the cell's stress and the host's bulk modulus, each atom of Al would shrink the crystal by 1.2 Å³, or 11% of a mean atom's volume. The Al has next to no moment. It changes the crystal's net moment by −4.92 μB.", "On Ni the Al would change the volume by +2.5 Å³, has a moment of 0.10 μB against the host's, and has 8 Ni at 2.51 Å and 4 Mn at 2.57 Å.", "No site between the atoms was calculated. Each cell was relaxed again after the Al had been pushed 0.3 Å off its place, so that no symmetry could hold it. That gained no more than 0.02 eV. A lower form may still have been missed. Zero-point motion and the entropy of vibrations are left out."]}, "run_times": {"this_property": ["Choice of a supercell: 3 s on 16 vCPUs (AMD EPYC).", "r²SCAN single point (4 atoms, 3,456 k-points, spin-polarised): 11 s on 4 vCPUs (AMD EPYC).", "r²SCAN single point, 2 runs (4 atoms, 3,456 k-points, spin-polarised): 12 to 13 s each on 4 vCPUs (AMD EPYC).", "r²SCAN single point, 2 runs (64 atoms, 6×6×6 k-mesh, spin-polarised): 1.9 to 3.0 min each on 16 vCPUs (AMD EPYC).", "r²SCAN relaxation in a fixed cell, 6 runs (64 atoms, 3×3×3 k-mesh, spin-polarised): from 34 s to 4.4 min (both of those: 4 steps) on 16 vCPUs (AMD EPYC), summing to 12 min.", "Together these used 4.5 vCPU-hours.", "Its runs, timed or not, include those on the perfect crystal, but not any shared ones behind its elements' energies and its competing phases."]}}